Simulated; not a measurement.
{"formula": "Na3AuO", "space_group": "Pm-3m", "property": "effective masses", "method": {"name": "r²SCAN without spin–orbit coupling or phonons, as the bare bands' conductivity masses, averaged over each edge's carriers at 300 K", "program": "The DFT code and BoltzTraP2 26.3.1", "known_error": "In our tests against HSE06 with spin–orbit coupling, r²SCAN's mean masses were 8% off for the electrons of 12 semiconductors and 13% off for the holes of nine, which were mostly too light."}, "notes": ["The distance to the next band is the least at one k-point, among the states within 0.1 eV of the edge.", "Spin–orbit coupling on its heavy atoms can change the masses markedly.", "The remaining notes are on the crystal's structure and ground state.", "In our tests on compounds of Rh, Ir, Pd, Pt or Au with oxygen or a halogen, the gap in r²SCAN was typically 30 to 50% narrower than HSE06's, which may itself be too wide."], "values": {"electron_mass_mₑ": 0.29, "electron_density_of_states_mass_mₑ": 0.65, "effective_density_of_conduction_states_at_300_K_per_cm3": 1.3e+19, "conduction_bottom_at": "X", "distance_to_the_next_conduction_band_eV": 3.98, "hole_mass_mₑ": 1.3, "hole_density_of_states_mass_mₑ": 2.7, "effective_density_of_valence_states_at_300_K_per_cm3": 1.1e+20, "valence_top_at": "X", "distance_to_the_next_valence_band_eV": 0.22}, "structure": {"cell": {"a": 4.54}, "sites": [["Na", "3c", 0, 0.5, 0.5], ["Au", "1a", 0, 0, 0], ["O", "1b", 0.5, 0.5, 0.5]], "relaxed_in": "r²SCAN", "starting_structure": "a calculated one from the Alexandria database"}, "ground_state": {"method": "r²SCAN", "program": "dft", "energy_above_hull_meV_per_atom": 37, "magnetic_order": "none"}, "run_times": {"this_property": ["r²SCAN single point with band energies, 6 runs (5 atoms, 5×5×5 k-mesh): from 5 s (bands at 35 k-points) to 13 s (bands at 320 k-points) on 4 vCPUs (Intel Xeon), summing to 50 s.", "BoltzTraP2, band interpolation and Boltzmann transport (5 atoms, 4 bands, 333 irreducible k-points): 26 s on 4 vCPUs (Intel Xeon).", "Together these used 5.1 vCPU-minutes."]}}